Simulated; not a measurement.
{"formula": "Sb3SeBr7", "space_group": "P3m1", "property": "Mössbauer parameters", "of": {"nucleus": "121Sb"}, "method": {"name": "r²SCAN+rVV10", "program": "dft", "known_error": "In our tests its isomer shifts missed 16 measured ones by 0.5 mm/s on average, and its quadrupole couplings missed 83 measured ones of various elements, three of them Sb's, by 10% in the median."}, "notes": ["The parameters are for atoms at rest. Velocities are for the γ ray of 37.13 keV. The coupling is eQVzz, for the ground level's tabulated quadrupole moment Q of −543 mb (Stone, IAEA, INDC(NDS)-0833, 2021).", "The isomer shift is against InSb, from the density at the nucleus by a straight line that is fitted to the measured shifts of 16 sites. In our tests that line put InSb itself at +0.47 mm/s, and not at zero. How well it ranks similar crystals hasn't been tested.", "Spin–orbit coupling is left out, which can move the gradients at and beside Sb. In our tests it moved some heavy elements' by next to nothing, and Bi's in Bi₂Se₃ by over half.", "The remaining notes are on the crystal's structure and ground state.", "The gap of a halide in r²SCAN+rVV10 is typically 25 to 35% too narrow, by our tests.", "With spin–orbit coupling a gap in r²SCAN+rVV10 is usually too narrow, so it needn't be nearer the real one than the gap without."], "caution": "The crystal's structure or ground state is in some doubt; see the notes after the results.", "structure": {"cell": {"a": 8.016, "c": 6.372}, "sites": [["Sb", "3d", 0.1624, 0.8376, 0], ["Se", "1a", 0, 0, 0.2471], ["Br", "1b", "1/3", "2/3", 0.7103], ["Br", "3d", 0.5026, 0.4974, 0.2485], ["Br", "3d", 0.8347, 0.1653, 0.7391]], "relaxed_in": "r²SCAN+rVV10", "starting_structure": "a calculated one, made by putting other elements into a structure from the Materials Project or the Crystallography Open Database and relaxing it with the learned potential PET-OMat"}, "values": {"sites": {"Sb": {"isomer_shift_mm_per_s": -9.26, "quadrupole_coupling_mm_per_s": 5.32, "Vzz_1e21_V_per_m2": -12.1, "asymmetry": 0.04, "Vzz_axis": "along its bonds to Br and Se"}}}, "ground_state": {"method": "r²SCAN+rVV10", "program": "dft", "energy_above_hull_meV_per_atom": 32, "magnetic_order": "none"}, "notes_on_the_results": {"notes": ["By Löwdin's projections, Sb's valence shell holds 1.98 s and 2.20 p electrons, of which the p orbital along the axis of Vzz holds 0.79 electrons, and the two across it 0.70 each on average. These counts move charge from anions to cations, so they compare only between sites with like neighbours, and to about 0.03 electron. In our tests an imbalance of under 0.2 electron followed the gradient poorly. In a few test crystals an s electron was worth about −19 mm/s of shift, and a p electron +1.", "The remaining notes are on the crystal's structure and ground state.", "Another structure of this formula, one from Alexandria in space group Cm, lies 5 meV per atom below the crystal."]}, "run_times": {"this_property": ["r²SCAN+rVV10 single point with electric field gradients (11 atoms, 150 k-points): 42 s on 4 vCPUs (Intel Xeon).", "r²SCAN+rVV10 single point (11 atoms, 150 k-points): 50 s on 4 vCPUs (Intel Xeon).", "Together these used 6.1 vCPU-minutes."]}}